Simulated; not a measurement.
{"formula": "EuGa2Br8", "space_group": "C2/m", "property": "Mössbauer parameters", "of": {"nucleus": "151Eu"}, "method": {"name": "r²SCAN+rVV10", "program": "dft", "known_error": "In our tests its isomer shifts missed 26 measured ones by 1.3 mm/s on average, of a range of 14."}, "notes": ["The parameters are for atoms at rest. Velocities are for the γ ray of 21.54 keV. The coupling is eQVzz, for the ground level's tabulated quadrupole moment Q of +903 mb (Stone, IAEA, INDC(NDS)-0833, 2021).", "The isomer shift is against EuF₃, from the density at the nucleus by a straight line that is fitted to the measured shifts of 26 sites. It spreads the shifts of Eu(II) about half as widely again as they are measured. For Eu(III) it has held only in oxides and a fluoride. Beside Cl and Br, r²SCAN left that ion partly divalent, and its shift 4 mm/s too low. We haven't compared this nucleus's calculated couplings with measured ones.", "Spin–orbit coupling is left out, which can move the gradients at and beside Eu. In our tests it moved some heavy elements' by next to nothing, and Bi's in Bi₂Se₃ by over half.", "The gradients are those of the magnetic state, whose order, uneven filling of the orbitals or slight distortion can give a site a gradient or an asymmetry that the structure's symmetry forbids.", "Where the asymmetry is near 1, the signs and Vzz's axis say little.", "The line was fitted to shifts from −13.6 to +0.8 mm/s, so one outside that range may be further off.", "The remaining notes are on the crystal's structure and ground state.", "r²SCAN can make the volume of a compound of divalent Eu 5% too small.", "r²SCAN puts europium's filled 4f states too high, so the real gap may be much wider than r²SCAN's.", "r²SCAN+rVV10 can choose the wrong magnetic order, or give one to a crystal that really has none."], "caution": "The crystal's structure or ground state is in some doubt; see the notes after the results.", "structure": {"cell": {"a": 13.364, "b": 8.057, "c": 7.052, "beta": 102.78}, "sites": [["Eu", "2a", 0, 0, 0], ["Ga", "4i", 0.1999, 0, 0.6737], ["Br", "4i", 0.1821, 0, 0.3325], ["Br", "4i", 0.3748, 0, 0.7937], ["Br", "8j", 0.1125, 0.2287, 0.768]], "relaxed_in": "r²SCAN+rVV10", "starting_structure": "a guess, made by putting other elements into another crystal's structure, and relaxing or resizing it with learned potentials"}, "values": {"sites": {"Eu": {"isomer_shift_mm_per_s": -14.0, "quadrupole_coupling_mm_per_s": 9.76, "Vzz_1e21_V_per_m2": 7.77, "asymmetry": 0.94, "Vzz_axis": "along b"}}}, "ground_state": {"method": "r²SCAN+rVV10", "program": "dft", "energy_above_hull_meV_per_atom": 8, "magnetic_order": "ferromagnetic", "kind_of_order_is_decided_in_this_method": false}, "notes_on_the_results": {"notes": ["No hyperfine field is given, since in our tests at Eu and Gd its contact part was 3 to 8 times the whole measured field.", "The remaining notes are on the crystal's structure and ground state.", "The crystal's relaxation moved far from the starting structure.", "The magnetic order is undecided, since the lowest states are too close to rank with confidence. The spins lie 7.1 Å or more apart and hardly couple, so they would be paramagnetic at all but the lowest temperatures."]}, "run_times": {"this_property": ["r²SCAN+rVV10 single point with electric field gradients (11 atoms, 144 k-points, spin-polarised): 38 s on 16 vCPUs (Intel Xeon)."]}}